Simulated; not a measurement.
{"formula": "Sr2CrO4", "space_group": "Pnma", "property": "electric field gradients and quadrupole couplings", "method": {"name": "r²SCAN+U (U = 1 eV on Cr)", "program": "dft", "known_error": "In our tests on 74 crystals, none a known magnet or with a U, 83 quadrupole couplings lay typically 10% from the measured ones, but small ones can be far off, and in four salts with nearly degenerate d orbitals Fe's Mössbauer splittings were mostly 1.6 to 3 times too large."}, "notes": ["The gradients are for atoms at rest. Vzz is the tensor's principal value of largest size. A coupling is the size of eQVzz/h, for the isotope's tabulated quadrupole moment Q (Stone, IAEA, INDC(NDS)-0833, 2021). A site's number counts its element's sites in the structure's order.", "The gradients are those of the magnetic state, whose order, uneven filling of the orbitals or slight distortion can give a site a gradient or an asymmetry that the structure's symmetry forbids. Where it makes a site's atoms differ, the largest is given. An NQR line leaves out the hyperfine field of that order, which would split it.", "The remaining notes are on the crystal's structure and ground state.", "In our tests on oxides, the gap in r²SCAN with a U missed measured ones by 0.5 eV on average, and was about as often too wide as too narrow.", "r²SCAN+U can choose the wrong magnetic order, or give one to a crystal that really has none."], "caution": "The crystal's structure or ground state is in some doubt; see the notes after the results.", "structure": {"cell": {"a": 7.212, "b": 5.728, "c": 10.095}, "sites": [["Sr", "4c", 0.0032, 0.25, 0.1977], ["Sr", "4c", 0.3578, 0.25, 0.9385], ["Cr", "4c", 0.2885, 0.25, 0.5788], ["O", "4c", 0.029, 0.25, 0.9306], ["O", "4c", 0.1799, 0.25, 0.4189], ["O", "8d", 0.1932, 0.501, 0.6525]], "relaxed_in": "r²SCAN+U (U = 1 eV on Cr)", "starting_structure": "a guess, made by putting other elements into another crystal's structure, and relaxing or resizing it with learned potentials"}, "values": {"sites": {"Sr1": {"Vzz_1e21_V_per_m2": 7.52, "asymmetry": 0.72, "isotope": "87Sr", "quadrupole_coupling_size_MHz": 55.4, "highest_NQR_line_MHz": 8.84}, "Sr2": {"Vzz_1e21_V_per_m2": -6.51, "asymmetry": 0.18, "isotope": "87Sr", "quadrupole_coupling_size_MHz": 48.0, "highest_NQR_line_MHz": 7.98}, "Cr": {"Vzz_1e21_V_per_m2": 0.46, "asymmetry": 0.41, "isotope": "53Cr", "quadrupole_coupling_size_MHz": 1.67, "highest_NQR_line_MHz": 0.859}, "O1": {"Vzz_1e21_V_per_m2": 2.71, "asymmetry": 0.16, "Vzz_axis": "towards a neighbouring Cr", "isotope": "17O", "quadrupole_coupling_size_MHz": 1.68, "highest_NQR_line_MHz": 0.501}, "O2": {"Vzz_1e21_V_per_m2": 3.94, "asymmetry": 0.15, "Vzz_axis": "towards a neighbouring Cr", "isotope": "17O", "quadrupole_coupling_size_MHz": 2.44, "highest_NQR_line_MHz": 0.728}, "O3": {"Vzz_1e21_V_per_m2": 3.02, "asymmetry": 0.66, "Vzz_axis": "towards a neighbouring Cr", "isotope": "17O", "quadrupole_coupling_size_MHz": 1.87, "highest_NQR_line_MHz": 0.523}}}, "ground_state": {"method": "r²SCAN+U", "program": "dft", "energy_above_hull_meV_per_atom": 27, "magnetic_order": "ferromagnetic", "kind_of_order_is_decided_in_this_method": false}, "notes_on_the_results": {"notes": ["By Löwdin's projections, O1's p orbital along the axis of Vzz holds 1.56 electrons, and the two across it 1.68 each on average; O2's p orbital along the axis of Vzz holds 1.56 electrons, and the two across it 1.70 each on average; O3's p orbital along the axis of Vzz holds 1.56 electrons, and the two across it 1.69 each on average. These counts move charge from anions to cations, so they compare only between sites with like neighbours, and to about 0.03 electron. In our tests an imbalance of under 0.2 electron followed the gradient poorly.", "The remaining notes are on the crystal's structure and ground state.", "The crystal lies 27 meV per atom above another structure of this formula, a measured one (COD 1539958) in space group Pna2_1.", "The magnetic order is undecided, since the lowest states are too close to rank with confidence.", "The gap depends on the order: in r²SCAN+U and on the same k-points, another state, with opposed spins and no net moment, has a gap that is 0.19 eV wider.", "The electrons with a U may settle in several states, and this is the lowest that a search found in this cell."]}, "run_times": {"this_property": ["r²SCAN+U single point with electric field gradients (28 atoms, 126 k-points, spin-polarised): 56 s on 16 vCPUs (AMD EPYC).", "r²SCAN+U single point (28 atoms, 126 k-points, spin-polarised): 71 s on 16 vCPUs (Intel Xeon).", "Together these used 34 vCPU-minutes."]}}